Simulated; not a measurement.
{"step": "Ru(PhEt)(chd)* → Ru(cyclo[CH2CHCHCHCHCH])(PhEt)* + H*", "covered_by": "CO*, 10 in the cell, or 5.9 a nm²", "abbreviations": {"PhEt": "ethylbenzene, C8H10", "chd": "1,3-cyclohexadiene, C6H8"}, "face": "Ru(10-15)", "about": "Part of a network of reactions for the thermal atomic layer deposition of Ru on itself. The slab was cut from the crystal at rev-vdW-DF2's lattice (a = 2.711, c = 4.276 Å), and is 7.2 Å thick, with its lowest 50% of atoms held. It has narrow (0001) terraces, between steps of both close-packed sorts. In rev-vdW-DF2's tests of this slab with Cl, CO and an adatom, a finer k-mesh than the energies' moved an energy of adsorption by up to 0.01 eV (0.6%), a wider cell (where the site was the same) by 0.01 eV (0.6%), and more held layers by 0.13 eV (7.0%), where the percentages are of those energies' mean size.", "method": "Plane-wave PAW DFT in our DFT code. rev-vdW-DF2 made the structures and vibrations, from starts that learned potentials proposed, and r²SCAN+rVV10, optB88-vdW and RPBE are single points on those structures. optB88-vdW is close kin to rev-vdW-DF2, so their agreement shows little. RPBE has no dispersion, so it binds large fragments too weakly, to the slab and to each other. A star marks what is adsorbed. Energies are electronic, with no zero-point energy unless they say so. PET-MAD ran with D3 dispersion. The slab is Ru100, with its lowest 50 atoms held, in a cell of 1.69 nm² by 25 Å, with a dipole correction. Its k-mesh is 2×2 shifted for structures and 2×2 shifted for energies, which are extrapolated from a Gaussian smearing of 0.2 eV. Each energy had a search for lower electronic states. rev-vdW-DF2's also tested for a magnet, and the other methods have spin only where it found one. In a bond or a structure the slab's atoms are marked (s) and the layer's (l), and z is from the slab's highest atom under the layer alone. Atoms count as bonded within 1.22 times the sum of their covalent radii plus 0.1 Å, and hollows of different stacking aren't told apart. Wavenumbers are with the slab held still, so by the reduced mass the stretch of a bond to one of its atoms is too low, by up to about half where that atom is much the lighter. The layer is held still too, so the stretch of a heavy atom's bond to one of its light atoms can be several times too low. The layer's copies are spectators, and whatever the equation names is added to them. Every structure has that same count, which stay whole on the slab but are arranged anew, and its energy is taken against the layer alone, as its own search arranged it, which needn't be the lowest way. What is added can squeeze the spectators into the rest of a small cell, which can cost more than on a wide face at this coverage. Only a metal atom that is added, bare or in a complex, may bond to spectators, and not if one of its ligands is their like. Any other bond to one counts as another species, and so as another step. Whether such a layer would form, or last at a process's temperature, isn't tested here. Each reactant and product is at its lowest found, in a cell of its own with the whole layer. But Ru(PhEt)(chd)* was sought by landing the free molecule, so a lower form may lie behind a barrier. A path may pass through such a form, and the values still count from the given one.", "the_layer_alone_in_rev-vdW-DF2": {"copies_by_their_bonds": {"C to 2 Ru": 10}}, "search": "The learned potential PET-MAD began 18 scans and 40 guesses with the bonds half made, tried tops in 96 further arrangements of the spectators, and refined the lowest. A further search put DFT's top on the clean face among the spectators. DFT tried only the lowest few paths, and a lower one may exist. Moves between sites, of the spectators too, are taken to be faster than the step.", "known_errors": ["Against 15 barriers of small molecules on Ru, Rh, Ir and NiAl, derived from measurements (three are those of functionals that match molecular beams, one of them RPBE), the mean absolute error was 0.41 eV (46% of the mean size) in rev-vdW-DF2, 0.50 (55%) in r²SCAN+rVV10, 0.35 (39%) in optB88-vdW and 0.16 (18%) in RPBE. On average rev-vdW-DF2 put the 7 from the gas 0.56 eV (77%) too low, the 5 splittings on the surface 0.29 eV (31%) too low and the 3 recombinations 0.28 eV (22%) too high. In rev-vdW-DF2, 29 differences between them of over 0.2 eV (0.87 on average) were 58% off, and 86% had the right sign. So rev-vdW-DF2 missed our pass mark (0.2 eV and 25%, with differences under 50% off and 85% right in sign). RPBE met it. Trends between faces are barely tested. No measured case had a halogen, a precursor or a large ligand, or was on Mo or a silicide.", "In all 26 whole reactions that were checked against tabulated enthalpies (of metal halides, carbonyls and RuO₄), all four methods put the way from the gaseous precursor to the film too far uphill, by a mean 1.6 to 1.9 eV a molecule (47% to 57% of the mean size). Their spread doesn't show this error, and how it's shared among the steps is unknown.", "That check is of clean faces. Among spectators only two values were checked, water's binding among O on Ru and CO's barrier to burning among O on Rh (with 0.44 of a layer, against the measured 0.5), and the mean absolute error was 0.18 eV (20% of the mean size) in rev-vdW-DF2, 0.33 (37%) in r²SCAN+rVV10, 0.18 (21%) in optB88-vdW and 0.27 (30%) in RPBE. These are too few for a pass.", "A lower arrangement may exist. A fragment that is no step's reactant has seldom had such a start.", "Of 161 random states and tops on covered faces, a search twice as long from another seed found one lower by over 0.1 eV for 29 (18%), by 1.12 eV at most, and only a higher one for 25. It found one for 1 of the 2 that had none.", "In 14 random cases with no spin in the narrower cells, VASP's r²SCAN+rVV10 gave the saddles' heights over their two ends within 0.008 eV of this program's on average (1.0% of their mean size), and 0.04 eV at worst."], "outcome": "The top is a saddle that was converged on DFT's forces, with a negative curvature along its mode. DFT relaxations from its two sides gave the structures before and after it. Those could stop at 0.05 eV/Å, so either may be a shelf and no true minimum.", "top_above_the_reactants_eV": {"covered": {"rev-vdW-DF2": 0.43, "r²SCAN+rVV10": 0.38, "optB88-vdW": 0.53, "RPBE": 0.67, "range": "0.29 eV, 58% of their mean size (0.15 eV without RPBE)"}}, "top_above_the_free_molecule_eV": {"covered": {"rev-vdW-DF2": -4.11, "r²SCAN+rVV10": -5.07, "optB88-vdW": -3.73, "RPBE": 1.21, "range": "6.28 eV, 178% of their mean size (1.34 eV without RPBE)", "signs": "differ, but only by RPBE's"}, "clean": {"rev-vdW-DF2": -5.25, "r²SCAN+rVV10": -5.9, "optB88-vdW": -5.06, "RPBE": -1.99}}, "entrance": "PET-MAD pressed the molecule through the layer onto the slab and lifted it off in several ways, and DFT relaxed only the highest point of the lowest one or two, with the height of its centre held and springs that keep its bonds from stretching far, which can raise it. A point whose layer then moved by over 0.8 Å is passed over, so the easiest way in may be lower. It lay 2.0 Å from the slab, and at -0.77 eV against the free molecule in rev-vdW-DF2. So no clear barrier over the gas was seen, but the potential may hide one further in. In rev-vdW-DF2 it takes 1.0 eV/Å to hold it there, so it's on a steep slope, and the top lies elsewhere. The layer moved by up to 0.8 Å in that relaxation, so a point further in may lie higher.", "rates": {"about": "By transition-state theory, at kT/h over the highest in free energy of the top and the two sides, with no tunnelling, diffusion or count of equivalent paths. Where two fragments meet, a constant is per site, and is to be multiplied by both coverages. The adsorbate's atoms vibrate harmonically on a rigid slab, with imaginary modes and those under 50 cm⁻¹ raised to that, which understates the entropy of what is loosely bound. They leave out the layer's own vibrations and the entropy of its arrangements. The products apart have no energy here, so no rise to them is counted.", "°C": [200, 300, 400], "forward": {"rev-vdW-DF2_zero_point_change_to_the_top_eV": -0.11, "rev-vdW-DF2_prefactor_over_the_top_at_300_°C_per_s": "2.6e+12", "log10_rate_constant_per_s": {"rev-vdW-DF2": [9.0, 9.6, 10.0], "r²SCAN+rVV10": [9.5, 10.0, 10.4], "optB88-vdW": [7.9, 8.7, 9.3], "RPBE": [6.5, 7.5, 8.3], "range": [3.0, 2.5, 2.1], "range_without_RPBE": [1.6, 1.3, 1.1]}}, "from_the_gas": {"about": "Of an ideal gas that is trapped at every collision, and then either leaves or takes this step, on 15 sites a nm². It assumes a free way to where the path begins, which may be a ready hole in the layer, so the real chance may be orders of magnitude lower.", "collisions_per_site_and_s_at_10_Pa": [4800.0, 4300.0, 4000.0], "log10_chance_per_collision_if_the_way_in_is_free": {"rev-vdW-DF2": [0.0, 0.0, 0.0], "r²SCAN+rVV10": [0.0, 0.0, 0.0], "optB88-vdW": [0.0, 0.0, 0.0], "RPBE": [-18.8, -16.8, -15.3], "range": [18.8, 16.8, 15.3], "range_without_RPBE": [0.0, 0.0, 0.0]}}}, "in_rev-vdW-DF2": {"apart": {"Ru(PhEt)(chd)*": "Ru to 5 Ru; C to 1 Ru (×8); C to 2 Ru", "H*": "H to 3 Ru"}, "along_the_path": {"before": {"eV_against_the_top_on_the_structures_mesh": -0.25, "parting_C29–H30_Å": 1.16, "bonded": "Ru to 5 Ru; C to 1 Ru (×9)"}, "top": {"eV_against_the_top_on_the_structures_mesh": 0.0, "parting_C29–H30_Å": 1.61, "bonded": "Ru to 5 Ru; C to 1 Ru (×10); H to 1 Ru"}, "after": {"eV_against_the_top_on_the_structures_mesh": -0.25, "parting_C29–H30_Å": 2.28, "bonded": "Ru to 5 Ru; C to 1 Ru (×10); H to 2 Ru"}}, "at_the_top": {"bonds_to_the_slab_Å": {"Ru1–Ru(s)": [2.48, 2.54, 2.6, 2.61, 2.7], "C9–Ru(s)": [2.18], "C10–Ru(s)": [2.27], "C12–Ru(s)": [2.22], "C14–Ru(s)": [2.24], "C16–Ru(s)": [2.15], "C18–Ru(s)": [2.28], "C20–Ru(s)": [2.32], "C22–Ru(s)": [2.26], "C29–Ru(s)": [2.32], "H30–Ru(s)": [1.72], "C32–Ru(s)": [2.16]}, "own_bonds_Å": {"C2–C6": 1.53, "C6–C9": 1.51, "C9–C10": 1.43, "C10–C12": 1.46, "C12–C14": 1.42, "Ru1–C16": 2.42, "C14–C16": 1.48, "Ru1–H17": 1.91, "C16–H17": 1.15, "C9–C18": 1.43, "C16–C18": 1.48, "C20–C22": 1.43, "Ru1–C24": 2.17, "C22–C24": 1.46, "C24–C26": 1.53, "C26–C29": 1.53, "C20–C32": 1.46, "C29–C32": 1.44}, "bader_charge_e": -0.24, "bader_charges_e": {"Ru1": 0.2, "C2": 0.02, "C6": 0.05, "C9": -0.07, "C10": -0.08, "C12": -0.08, "C14": -0.11, "C16": -0.17, "C18": -0.14, "C20": -0.11, "C22": -0.11, "C24": -0.14, "C26": 0.04, "C29": -0.08, "C32": -0.11}, "work_function_eV": {"the_layer_alone": 6.59, "with_it": 4.87}, "wavenumbers_cm-1": "851i 86 95 105 113 121 124 156 162 168 180 204 208 244 277 293 301 312 326 341 382 388 438 481 493 515 532 538 559 564 616 617 725 753 796 803 814 819 838 856 883 885 897 900 918 927 930 950 955 971 977 1029 1039 1049 1053 1083 1117 1121 1139 1156 1180 1201 1239 1246 1248 1264 1294 1308 1332 1358 1365 1370 1372 1378 1392 1401 1419 1420 1437 1440 1453 1687 2433 2845 2881 2898 2925 2937 2984 2986 3011 3031 3050 3052 3060 3072 3094 3099 3107", "to_the_nearest_spectators_Å": ["H28–O(l) 2.17", "H21–O(l) 2.33", "H19–O(l) 2.42"]}}, "notes": ["In RPBE the reactant lies above the free molecule at this structure, so barriers and rates from that state mean little there."], "doubts": ["Some of these results are doubtful; see the notes after them."], "notes_on_the_results": {"doubts": ["Ru(PhEt)(chd)* is 0.14 eV higher in rev-vdW-DF2 in the lowest pose found with no bond past the usual limit.", "Ru(PhEt)(chd)* has a ring that lies on the surface, and holds its Ru by only one carbon, so it's well on the way to splitting.", "Ru(PhEt)(chd)* on the clean face is 0.23 eV higher in rev-vdW-DF2 in the lowest pose found with no bond past the usual limit.", "Ru(PhEt)(chd)* on the clean face has a ring that lies on the slab, and holds its Ru by only one carbon, so it's well on the way to splitting.", "In rev-vdW-DF2 1 of 3 starts of Ru(PhEt)(chd)* on the clean face didn't stay as they were. The lowest of those became Ru(PhEt)* + chd*, 0.43 eV above the given state, which may be short-lived."]}, "run_times": ["a search for a fragment's layers with the learned potential PET-MAD (170 atoms): 7,143 s on 16 vCPUs (AMD EPYC).", "anneals by molecular dynamics, and relaxations with a learned potential, and not DFT (120 atoms): 60 s on one shared H100.", "relaxations with a learned potential, and not DFT (120 atoms): 2 s on one shared H100.", "rev-vdW-DF2 relaxation of a slab in our DFT code, 4 runs (120 atoms): 551 to 918 s each on 16 vCPUs (AMD EPYC, Intel Xeon).", "rev-vdW-DF2 single point on a slab in our DFT code, with a search for lower electronic states, 3 runs (120 to 153 atoms): 83 to 1,564 s each on 16 vCPUs (AMD EPYC, Intel Xeon).", "a search for a fragment's poses with the learned potential PET-MAD (133 atoms): 1,886 s on 16 vCPUs (AMD EPYC).", "a search for a step's saddles with the learned potential PET-MAD, 3 runs (133 to 153 atoms): 885 to 2,112 s each on 16 vCPUs (AMD EPYC, Intel Xeon).", "a search for a fragment's poses among spectators with the learned potential PET-MAD (153 atoms): 2,125 s on 16 vCPUs (Intel Xeon).", "rev-vdW-DF2 search for a saddle and its ends in our DFT code, with the learned potential PET-MAD choosing the steps, 2 runs (153 atoms): 1,108 to 2,358 s each on 16 vCPUs (AMD EPYC).", "r²SCAN+rVV10 single point on a slab in our DFT code, with a search for lower electronic states, 2 runs (120 to 153 atoms): 666 to 1,995 s each on 16 vCPUs (Intel Xeon).", "optB88-vdW single point on a slab in our DFT code, with a search for lower electronic states, 2 runs (120 to 153 atoms): 159 to 231 s each on 16 vCPUs (Intel Xeon).", "RPBE single point on a slab in our DFT code, with a search for lower electronic states, 2 runs (120 to 153 atoms): 59 to 72 s each on 16 vCPUs (AMD EPYC, Intel Xeon).", "rev-vdW-DF2 force constants of an adsorbate by finite differences in our DFT code, 6 runs (153 atoms): 1,149 to 3,658 s each on 16 vCPUs (AMD EPYC, Intel Xeon)."]}